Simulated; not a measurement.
{"formula": "Sr2RuO4", "space_group": "I4/mmm", "property": "the elastic constants, and the bulk, shear and Young's moduli, in a hybrid", "method": {"name": "small strains in a hybrid, starting from the crystal as relaxed in r²SCANh", "program": "dft", "run_in": "r²SCANh", "as_run": ["The DFT code strained the relaxed crystal in r²SCANh. Its stresses aren't corrected for its coarse k-mesh, since r²SCAN may not hold this insulator's state."], "in_general": "The crystal is strained slightly along each independent direction, in the hybrid that relaxed it and its own magnetic order. Each cell's atoms are relaxed on a coarse k-mesh, and r²SCAN's change of stress on a fine one corrects for that, except in a magnetic or correlated insulator, or where a strain nearly closes r²SCAN's gap. The moduli are Hill's means at 0 K. The DFT code relaxes the crystal and each strained cell's atoms, and gives the stresses. Our own scripts combine them and fit the constants."}, "notes": ["The DFT code strained the relaxed crystal in r²SCANh. Its stresses aren't corrected for its coarse k-mesh, since r²SCAN may not hold this insulator's state."], "values": {"bulk_modulus_in_GPa": 148, "shear_modulus_in_GPa": 78, "Young's_modulus_in_GPa": 198}, "structure": {"cell": {"a": 3.874, "c": 12.718}, "sites": [["Sr", "4e", 0, 0, 0.3528], ["Ru", "2a", 0, 0, 0], ["O", "4c", 0, 0.5, 0], ["O", "4e", 0, 0, 0.1617]], "relaxed_in": "r²SCANh", "starting_structure": "a measured one from the Crystallography Open Database"}, "notes_on_the_results": {"notes": ["Elastic constants in GPa (atoms relaxed under strains of about 1%, x along a and y in the plane of a and b, averaged over magnetic domains): C₁₁ = 310, C₁₂ = 77.0, C₁₃ = 73.2, C₃₃ = 266, C₄₄ = 62.5, C₆₆ = 59.0.", "A polycrystal, by Hill's mean: bulk modulus 148 GPa, shear modulus 77.6 GPa, Young's modulus 198 GPa, Poisson's ratio 0.28."]}, "run_times": {"this_calculation": ["r²SCANh relaxation in a fixed cell for the elastic constants, 7 runs (14 atoms, 90 k-points, spin-polarised): from 7.5 min (3 steps) to 2.3 h (19 steps) on 16 vCPUs, summing to 4.9 h."]}}